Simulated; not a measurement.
{"formula": "SbO2F", "space_group": "C2/c", "property": "lattice thermal conductivity", "of": {"temperature_K": 600}, "method": {"name": "the phonons' Boltzmann equation with three-phonon, four-phonon and isotope scattering, and wave-like tunnelling between branches, on forces from r²SCAN", "program": "The DFT code, phono3py 4.13 and FourPhonon 1.3, with our own scripts for the force constants", "known_error": "In our test of r²SCAN near 300 K on 44 crystals that are bonded in three dimensions, it lay typically 13% above single crystals' measured values and 50% above polycrystals', and one in ten was off by a factor of 2."}, "notes": ["The crystal is taken as perfectly ordered, and any mixing of its elements on one kind of site, as in a solid solution, would usually lower the conductivity, and greatly if their masses differ widely.", "The conductivity is a mean over directions, for the perfect lattice as it is at 0 K, whether or not that survives to this temperature.", "The force constants were fitted to the forces in 178 randomly displaced supercells, with Born charges found by perturbation theory with r²SCAN.", "The strongest bonds set the cubic forces' share, which says little of a loosely held atom.", "The carriers' medians are weighted by the heat that each mode carries, and that of the free path needn't be the product of the other two. These medians follow whichever modes still carry the heat, so more scattering can raise them.", "Branches are counted from the lowest at each wavevector.", "The phonons' mesh has 1,210 wavevectors, and a listed mode's share of the heat is that of all its equivalent wavevectors together. The modes nearest Γ also stand for the longer waves that the mesh misses, so their shares, and those of the lowest frequencies, depend on the mesh.", "Tunnelling between branches is in the conductivity, and is left out of the shares of the heat and of the medians.", "Wavevectors q are in the reciprocal axes of the conventional cell.", "The values leave out spin–orbit coupling.", "The remaining notes are on the crystal's structure and ground state.", "The gap in r²SCAN is typically 20 to 30% too narrow, by our tests."], "caution": "The crystal's structure or ground state is in some doubt; see the notes after the results.", "values": {"conductivity_W_per_m_K": 9.4, "conductivity_by_axis_W_per_m_K": {"a": 8.4, "b": 8.1, "c": 12}, "principal_conductivities_W_per_m_K": [7.6, 8.1, 13], "isotopically_pure_conductivity_W_per_m_K": 9.5, "conductivity_in_100_nm_grains_W_per_m_K": 7.0, "conductivity_by_axis_within_one_100_nm_grain_W_per_m_K": {"a": 6.2, "b": 6.3, "c": 9.1}, "frequency_below_which_heat_is_carried_in_100_nm_grains_cm-1": {"50%": 95, "90%": 257}, "percent_of_heat_by_the_lowest_three_branches_in_100_nm_grains": 82, "lattice_thermal_diffusivity_mm2_per_s": 3.1, "isochoric_heat_capacity_MJ_per_m3_K": 3.03, "heat_carriers": {"median_free_path_nm": 21, "median_speed_km_per_s": 4.2, "median_lifetime_ps": 4.9, "percent_of_heat_capacity_that_carries_half_the_heat": 1.8}, "frequency_below_which_heat_is_carried_cm-1": {"50%": 81, "90%": 193}, "percent_of_heat_by_frequency_cm-1": {"0 to 50": 24, "50 to 100": 40, "100 to 150": 22, "150 to 200": 4, "200 to 250": 2, "250 to 300": 1, "300 to 350": 1, "350 to 400": 0, "400 to 450": 1, "over 450": 5}, "percent_of_heat_by_branch": {"1": 33, "2": 32, "3": 22, "4": 2, "5": 1, "6": 1, "7 to 24": 10}, "modes_that_carry_the_most_heat": [{"branch": 3, "at": "q = (0, 0, 1/11)", "equivalent_wavevectors": 2, "frequency_cm-1": 42, "speed_km_per_s": 6.6, "lifetime_ps": 39, "percent_of_heat": 2.3}, {"branch": 3, "at": "q = (1/5, 0, −1/11)", "equivalent_wavevectors": 2, "frequency_cm-1": 39, "speed_km_per_s": 6.3, "lifetime_ps": 30, "percent_of_heat": 1.8}, {"branch": 1, "at": "q = (1/5, 0, 0)", "equivalent_wavevectors": 2, "frequency_cm-1": 20, "speed_km_per_s": 2.5, "lifetime_ps": 130, "percent_of_heat": 1.2}, {"branch": 2, "at": "q = (1/5, 1/11, 0)", "equivalent_wavevectors": 4, "frequency_cm-1": 39, "speed_km_per_s": 5.0, "lifetime_ps": 19, "percent_of_heat": 1.2}, {"branch": 2, "at": "q = (0, 1/11, 1/11)", "equivalent_wavevectors": 4, "frequency_cm-1": 31, "speed_km_per_s": 4.7, "lifetime_ps": 22, "percent_of_heat": 1.1}, {"branch": 2, "at": "q = (1/5, 1/11, −1/11)", "equivalent_wavevectors": 4, "frequency_cm-1": 35, "speed_km_per_s": 4.9, "lifetime_ps": 18, "percent_of_heat": 1.1}, {"branch": 1, "at": "q = (1/5, 1/11, −1/11)", "equivalent_wavevectors": 4, "frequency_cm-1": 27, "speed_km_per_s": 2.9, "lifetime_ps": 51, "percent_of_heat": 1.1}, {"branch": 1, "at": "q = (0, 1/11, 0)", "equivalent_wavevectors": 2, "frequency_cm-1": 15, "speed_km_per_s": 2.5, "lifetime_ps": 140, "percent_of_heat": 1.0}], "heat_capacity_weighted_anharmonic_linewidth_percent_of_frequency": 3.3, "cubic_forces_at_classical_thermal_displacements_percent_of_harmonic": 21, "four_phonon_percent_of_heat_carrying_phonons_scattering": 9, "tunnelling_percent_of_conductivity": 5}, "structure": {"cell": {"a": 9.114, "b": 4.899, "c": 5.252, "beta": 120.86}, "sites": [["Sb", "4c", 0.25, 0.25, 0], ["O", "8f", 0.1867, 0.0707, 0.2545], ["F", "4e", 0, 0.6145, 0.25]], "relaxed_in": "r²SCAN", "starting_structure": "a calculated one from the Materials Project"}, "ground_state": {"method": "r²SCAN", "program": "dft", "energy_above_hull_meV_per_atom": 40, "magnetic_order": "none"}, "notes_on_the_results": {"notes": ["The direction of the lowest principal value lies 8° from the normal to b and c.", "The conductivity would be 10% higher without four-phonon scattering, and 1% lower in the relaxation-time approximation.", "Our own correction for the longest sound waves, which phono3py's mesh samples poorly, gives 9% of the conductivity.", "The grains' walls are taken to scatter every phonon. The conductivity in grains includes 0.43 W/(m K) of tunnelling, which was calculated again with the walls' scattering added to the modes' widths. The values by axis within one grain include tunnelling.", "Tunnelling isn't calculated again for the mean values without four-phonon scattering and with one isotope of each element, but is held at 0.43 W/(m K).", "By the fitted force constants, the lowest optical mode at Γ is 173 cm⁻¹, with 94% of its kinetic energy on O; and the lowest mode of the waves that double the cell, at the zone-boundary point q = (1, 0, 0), is 67 cm⁻¹, moving the atoms mostly along c, with 81% of its kinetic energy on Sb and 19% on O. A mode can be low because its atoms are heavy, so these shares needn't show which atom is held most loosely.", "A separate calculation of its harmonic spectrum, by frozen waves, found no imaginary mode at its own wavevectors.", "The remaining notes are on the crystal's structure and ground state.", "The crystal lies 40 meV per atom above another structure of this formula, one from our own calculations in space group P2_1/c, whose strongest bonds, judged by their lengths, form layers."]}, "run_times": {"this_property": ["Drawing of randomly displaced supercells: 2 s on 4 vCPUs (Intel Xeon).", "r²SCAN single point, 182 runs: from 4 s (24 atoms, 9 k-points) to 33 s (40 atoms, 12 k-points) on 4 vCPUs, summing to 35 min.", "r²SCAN DFPT permittivity and Born charges with their ground state (8 atoms, 144 k-points, further k-points of its own for the field's response): 8 s on 16 vCPUs (AMD EPYC).", "phono3py and FourPhonon, phonon Boltzmann transport with three-phonon scattering and randomly sampled four-phonon processes, after a fit of force constants to given forces (8 atoms, 1,210 three-phonon q-points): 5.8 min on 16 vCPUs (AMD EPYC).", "Together these used 3.9 vCPU-hours."]}}